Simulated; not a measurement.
{"formula": "AcRuIrGe2", "space_group": "I-4m2", "property": "optical response and colour of a metal", "method": {"name": "r²SCAN", "program": "dft", "known_error": "In our tests on 21 metals, its reflectance near 633 nm missed the measured one by 4 percentage points in the median, but by 19 to 28 in copper, TiN and AuAl₂, and in an earlier test by 38 in VN."}, "notes": ["The spectrum is that of independent particles, without local fields or spin–orbit coupling. The free electrons' damping isn't calculated, but taken as 0.1 eV. The transitions between bands are smeared by 0.1 eV, and their lifetimes, which would smooth peaks and dips, are left out.", "A reflectance is a flat surface's at normal incidence, and the colour is that of its mirror reflection in daylight. They and ε are means over polarisations. The film is free-standing and has that mean ε, and the sunlight is AM1.5G. The sphere is far smaller than the wavelength, and a value for a range is a mean over photon energy.", "The lowest plasmon is taken as the first energy at which ε₁ rises through zero with an ε₂ under 2, or under 5 if that zero is sharp. The strongest peak of energy loss can lie far higher. Over 8 eV ε₁ often grazes zero, so the plasmon can be many eV wide, and another zero could have counted. Its energy hasn't been tested against measurement."], "structure": {"cell": {"a": 4.3, "c": 10.693}, "sites": [["Ac", "2a", 0, 0, 0], ["Ru", "2c", 0, 0.5, 0.25], ["Ir", "2d", 0, 0.5, 0.75], ["Ge", "4e", 0, 0, 0.3624]], "relaxed_in": "r²SCAN", "starting_structure": "a calculated one from the Alexandria database"}, "values": {"unscreened_plasma_energy_of_free_electrons_eV": 3.85, "least_unscreened_plasma_energy_over_polarisations_eV": 2.99, "polarisation_of_plasmon_and_onset": "along c", "lowest_plasmon_eV": 14.24, "interband_onset_eV": null, "reflectance_percent": {"450 nm": 42, "550 nm": 44, "633 nm": 44, "650 nm": 43}, "permittivity_at_633_nm": {"ε1": 6.7, "ε2": 15}, "interband_ε2": {"0.5 eV": 17, "0.75 eV": 16, "1 eV": 23, "1.25 eV": 20, "1.5 eV": 14, "2 eV": 15, "3 eV": 11, "5 eV": 9.3}, "colour_CIELAB": {"L*": 72, "a*": -2, "b*": 2, "C*": 3}, "sunlight_absorbed_by_an_opaque_piece_percent": 51, "daylight_through_a_10_nm_film_percent": 29, "width_of_hyperbolic_range_eV": 0.17, "absorption_of_a_small_sphere_in_water_um2_per_um3": {"400 to 700 nm": 15, "700 to 1350 nm": 7.3}, "mean_interband_ε2_from_800_to_2500_nm": 18}, "ground_state": {"method": "r²SCAN", "program": "dft", "energy_above_hull_meV_per_atom": 0, "magnetic_order": "none"}, "notes_on_the_results": {"notes": ["The free electrons' plasma energy is 3.85 eV (3.0 across c and 5.2 along c). The plasmon is given for light polarised along c, where the crystal conducts best. That polarisation's ε₁ first rises through zero at 1.64 eV, but with an ε₂ of 7.5 that is too damped to count as a plasmon. The lowest zero that is sharp, or has little loss, is the plasmon at 14.24 eV.", "Up to 8 eV, the mean ε₂ of the transitions between bands has local peaks of 24 at 1.1 eV, 17 at 2.4 eV and 11 at 4.5 eV. For light polarised along c, the ε₂ of the transitions between bands is already over 1 at 0.3 eV, the lowest energy that is looked at, so no onset is given. A clear window, in which it stays under 1 just above the plasmon, is looked for only where the plasmon lies under 5 eV.", "At 633 nm, depending on the polarisation, it reflects 47% across c and 38% along c, a contrast of 8 points by the unrounded values.", "Between 0.5 and 5 eV, a small sphere of it in water absorbs with its most prominent peak at 3.88 eV, where its cross-section for each volume is 33 μm² per μm³ and ε is 1.2 + 8.0i for the polarisation that absorbs most. By 5 eV that cross-section has risen further, to 46. The sphere's plasmon needs ε₁ near −3.5 and a small ε₂.", "From 0.71 eV to 0.88 eV the crystal is hyperbolic: ε₁ is negative for one polarisation and positive for another, and in both larger in size than ε₂. The loss matters least at 0.80 eV, where ε is 20 + 18i across c and −32 + 24i along c. Its lower end is set by the positive ε₁, and just beyond it ε is 15 + 15i across c. Its upper end is set by the positive ε₁, and just beyond it ε is 22 + 22i across c."]}, "run_times": {"this_property": ["r²SCAN single point with independent-particle optics (5 atoms, 576 k-points, 52 empty bands, k·p interpolation between the k-points): 11 min on 4 vCPUs (Intel Xeon)."]}}